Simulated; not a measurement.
{"formula": "TiTe3", "space_group": "Cmcm", "property": "relaxed structure and formation energy", "method": {"name": "r²SCAN+rVV10", "program": "dft", "known_error": "On layered crystals in our tests, it missed measured formation enthalpies by 0.08 eV per atom and volumes by 1.9% on average. Its competing phases and elements may have used one too. Put on one zero, their energies agreed within 0.13 meV per atom in nine of ten, but about one magnetic run in fifty ended in another state."}, "notes": ["A learned potential took the relaxation's first steps, and DFT finished it. No distortion of lower symmetry was looked for, except any that an order of spins or orbitals brings, so the crystal may be unstable against one.", "The values with spin–orbit coupling rest on a further run, with no atom moved. All the others leave it out.", "The hull is built from a list of measured and predicted phases of these elements, in the same method. Most of those were relaxed by a learned potential and then loosely by DFT, which in a few left the potential's cell as it was.", "In our tests the cohesive energies of 22 transition metals missed by 0.4 eV per atom on average, and a compound carries its elements' errors in proportion.", "The states at the Fermi level are averaged over about 0.1 eV.", "A label such as Te1 counts that element's sites, in the structure's order.", "The formation energy is relative to ω-Ti (lower in r²SCAN+rVV10 than its usual form) and trigonal Te."], "structure": {"cell": {"a": 5.888, "b": 20.017, "c": 3.75}, "sites": [["Ti", "4c", 0, 0.1676, 0.25], ["Te", "4c", 0, 0.7264, 0.25], ["Te", "8g", 0.2367, 0.9125, 0.25]], "relaxed_in": "r²SCAN+rVV10", "before_relaxation": {"source": "a calculated one from the Alexandria database", "space_group": "Cmcm", "cell": {"a": 5.953, "b": 20.484, "c": 3.747}, "sites": [["Ti", "4c", 0, 0.1694, 0.25], ["Te", "4c", 0, 0.7259, 0.25], ["Te", "8g", 0.236, 0.9092, 0.25]]}}, "values": {"formation_energy_eV_per_atom": -0.577, "energy_above_hull_meV_per_atom": 45, "cohesive_energy_eV_per_atom": 3.68, "band_gap_eV": 0.0, "states_at_fermi_level_per_eV_per_atom": 0.29, "unenhanced_sommerfeld_coefficient_mJ_per_K2_per_mol_of_atoms": 0.69, "density_g_per_cm3": 6.47, "volume_Å3_per_atom": 27.62, "magnetic_order": "none", "formation_energy_with_spin_orbit_eV_per_atom": -0.574, "band_gap_with_spin_orbit_eV": 0.0, "states_at_fermi_level_with_spin_orbit_per_eV_per_atom": 0.32, "dimensions_of_bonding": 2, "is_polar": false, "nearest_neighbours_Å": {"Te–Te": 2.79, "Ti–Te": 2.83}, "neighbours": {"Ti": "8 Te (6 at 2.83 and 2 at 3.17 Å)", "Te1": "4 Ti (2 at 2.83 and 2 at 3.17 Å)", "Te2": "2 Te at 2.79 and 3.10 Å and 2 Ti at 2.83 Å"}, "shortest_distances_of_other_pairs_Å": {"Ti–Ti": 3.75}, "lowest_mixture_of_other_formulas": [{"formula": "TiTe2", "space_group": "P-3m1", "share_of_atoms": 0.75, "formation_energy_eV_per_atom": -0.83, "structure_is_from": "the Materials Project"}, {"formula": "Te", "share_of_atoms": 0.25}], "energy_above_that_mixture_meV_per_atom": 45}, "notes_on_the_results": {"notes": ["Through its 8 Te, Ti shares faces with 2 Ti, edges with 4 Ti, and corners with 2 Ti.", "The strongest bonds, judged by their lengths, form layers, and the shortest contact between those is Te–Te at 3.97 Å.", "Another structure of this formula, one built by analogy in space group P2_1/m, lies 5 meV per atom below the crystal, which counts as a tie, and has nearly the same volume.", "No lower state came from starting with parallel spins.", "Its electrons could fill whole bands, but these overlap the next by at least 0.85 eV."]}, "run_times": {"relaxation_and_ground_state": ["The learned potential PET-MAD, first guess at the structure, which DFT may not use (8 atoms): 13 s on 4 vCPUs (AMD EPYC).", "r²SCAN+rVV10 single point, 4 runs (8 atoms): from 10 s (144 k-points, light settings) to 18 s (144 k-points, spin-polarised, light settings) on 4 vCPUs (AMD EPYC), summing to 55 s.", "r²SCAN+rVV10 relaxation, 2 runs (8 atoms): 14 s (160 k-points, 7 steps) and 20 s (440 k-points, 6 steps) on 16 vCPUs (AMD EPYC).", "r²SCAN+rVV10 single point with band energies (8 atoms, 192 k-points, bands at 182 k-points): 13 s on 16 vCPUs (AMD EPYC).", "r²SCAN+rVV10 single point with density of states (8 atoms, 96 k-points, 768-point k-mesh for the density of states): 13 s on 16 vCPUs (AMD EPYC).", "r²SCAN+rVV10+SOC single point with density of states (8 atoms, 96 k-points, 768-point k-mesh for the density of states): 44 s on 16 vCPUs (AMD EPYC).", "Together these used 32 vCPU-minutes."]}}